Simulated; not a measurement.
{"formula": "CaPd5Bi2", "space_group": "I4/mmm", "property": "plasma frequency and Fermi velocity", "method": {"name": "r²SCAN", "program": "The DFT code and BoltzTraP2 26.3.1", "known_error": "In our tests on 28 metals, its plasma frequencies missed the measured ones by 13% in the median and were mostly too high, most of all in the magnets Fe and FeSn, at 1.7 and 2.6 times the measured."}, "notes": ["BoltzTraP2 interpolated the bands from 840 irreducible k-points. The sums over the Fermi surface are at 300 K, without spin–orbit coupling. The plasma frequency is Drude's, unscreened. All electrons are taken to have one mean free path λ, which isn't calculated. Correlations that make electrons heavier are left out."], "values": {"plasma_frequency_eV": 3.61, "rms_fermi_velocity_1e5_m_per_s": 4.61, "resistivity_times_mean_free_path_1e-16_ohm_m2": 19.1, "lowest_plasma_frequency_eV": 3.59, "highest_plasma_frequency_eV": 3.62, "resistivity_times_mean_free_path_along_best_axis_1e-16_ohm_m2": 17.3, "resistivity_times_mean_free_path_along_worst_axis_1e-16_ohm_m2": 20.1}, "structure": {"cell": {"a": 5.061, "c": 12.023}, "sites": [["Ca", "2a", 0, 0, 0], ["Pd", "2b", 0, 0, 0.5], ["Pd", "8g", 0, 0.5, 0.1224], ["Bi", "4e", 0, 0, 0.2707]], "relaxed_in": "r²SCAN", "starting_structure": "a calculated one from the Alexandria database"}, "ground_state": {"method": "r²SCAN", "program": "dft", "energy_above_hull_meV_per_atom": 83, "magnetic_order": "none"}, "notes_on_the_results": {"notes": ["The plasma frequency is 3.62 eV in the ab plane and 3.59 along c, with a root mean square of 3.61. On their own k-mesh, these sums have 0.45 states per eV and atom at the Fermi level.", "The resistivity times λ is 20.1 × 10⁻¹⁶ Ω m² in the ab plane and 17.3 along c, with a harmonic mean of 19.1."]}, "run_times": {"this_property": ["r²SCAN single point with band energies, 2 runs (8 atoms, 288 k-points): 20 s (bands at 60 k-points) and 32 s (bands at 153 k-points) on 4 vCPUs (Intel Xeon).", "r²SCAN single point with band energies, 5 runs (8 atoms, 288 k-points): from 9 s (bands at 320 k-points) to 20 s (bands at 840 k-points) on 16 vCPUs (Intel Xeon), summing to 67 s.", "BoltzTraP2, band interpolation and Boltzmann transport, 4 runs (8 atoms, 5 bands): from 5 s (60 irreducible k-points) to 8 s (840 irreducible k-points) on 4 vCPUs (AMD EPYC), summing to 24 s.", "Together these used 23 vCPU-minutes."]}}